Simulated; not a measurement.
{"fragment": "PF3", "formula": "PF3", "face": "IrSi(011)", "about": "Part of a network of reactions for the thermal atomic layer deposition of IrSi on itself. The slab was cut from the crystal at rev-vdW-DF2's lattice (a = 5.556, b = 3.295, c = 6.265 Å), and is 7.4 Å thick, with its lowest 50% of atoms held and Si outermost. In rev-vdW-DF2 it had the lowest surface energy, by only 1 to 3%, of 38 endings of 9 low-index faces that aren't polar, each in its smallest cell, at chemical potentials midway between those of the film's equilibria with its two neighbouring solids. In rev-vdW-DF2's tests of this slab with Cl, CO and an adatom, a finer k-mesh than the energies' moved an energy of adsorption by up to 0.03 eV (1.6%), and more held layers by 0.07 eV (4.1%), where the percentages are of those energies' mean size.", "method": "Plane-wave PAW DFT. rev-vdW-DF2 made the structures and vibrations, from starts that learned potentials proposed, and r²SCAN+rVV10, optB88-vdW and RPBE are single points on those structures. optB88-vdW is close kin to rev-vdW-DF2, so their agreement shows little, and RPBE has no dispersion, so it binds large fragments too weakly. A star marks what is adsorbed. Each fragment is alone in its cell on a clean face, where a film that grows is crowded and rough. Energies are electronic, with no zero-point energy unless they say so. The slab is Ir48Si48, with its lowest 48 atoms held, in a cell of 1.57 nm² by 22.5 Å, with a dipole correction. Its k-mesh is 2×2 shifted for structures and 2×2 shifted for energies, which are extrapolated from a Gaussian smearing of 0.2 eV. Each energy had a search for lower electronic states. rev-vdW-DF2's also tested for a magnet, and the other methods have spin only where it found one. Free molecules and solids were relaxed in rev-vdW-DF2 too, in cells and meshes of their own, and each method has one cutoff for them and the slab. Atoms count as bonded within 1.22 times the sum of their covalent radii plus 0.1 Å, and hollows of different stacking aren't told apart. Wavenumbers are with the slab held still, so by the reduced mass the stretch of a bond to one of its atoms is too low, by up to about half where that atom is much the lighter.", "search": "The learned potential PET-MAD relaxed 112 starts, which were made by docking it at random sites. It then tried 64 changes to the lowest. Another learned potential relaxed 144 more starts. DFT relaxed 3 of the proposed structures.", "known_errors": ["Against 9 binding energies of H, O and small molecules on Ru, Rh and Ir, derived from measurements, the mean absolute error was 0.33 eV (29% of the mean size) in rev-vdW-DF2, 0.49 (43%) in r²SCAN+rVV10, 0.33 (29%) in optB88-vdW and 0.29 (25%) in RPBE. In rev-vdW-DF2, all of them were too strong. RPBE's error is mostly that of NH₃ and two alkanes, which it binds too weakly or not at all. In rev-vdW-DF2, 7 differences between them of over 0.2 eV (0.61 on average) were 25% off, and 100% had the right sign. So rev-vdW-DF2 missed our pass mark (0.2 eV and 25%, with differences under 50% off and 85% right in sign). Trends between faces are barely tested. No measured case had a halogen, a precursor or a large ligand, or was on Mo or a compound.", "A random 75 early fragments were searched again, about three times as hard and from another seed. In rev-vdW-DF2 that found a state over 0.1 eV lower (3% of a mean formation energy) in 6 of them, by at most 0.8 eV. The larger ones among them had had about 50 to 65 starts on PET-MAD, where later ones have 112."], "first_starts_that_became_something_else_on_PET-MAD": {"PF2* + F*": 25, "PF* + 2 F*": 5}, "adsorption_energy_eV": {"reaction": "PF3(g) → PF3*", "rev-vdW-DF2": -1.3, "r²SCAN+rVV10": -1.69, "optB88-vdW": -1.26, "RPBE": -0.71, "range": "0.98 eV, 79% of their mean size (0.43 eV without RPBE)", "signs": "agree"}, "formation_energy_eV": {"reaction": "3 HF(g) + PH3(g) → PF3* + 3 H2(g)", "rev-vdW-DF2": -2.7, "r²SCAN+rVV10": -3.09, "optB88-vdW": -2.8, "RPBE": -1.72, "range": "1.37 eV, 53% of their mean size (0.39 eV without RPBE)", "signs": "agree"}, "desorption": {"about": "Whole, by detailed balance with an ideal gas, assuming that every collision sticks with no barrier, on 15 sites a nm². It may react sooner. The adsorbate's atoms vibrate harmonically on a rigid slab, with imaginary modes and those under 50 cm⁻¹ raised to that, which understates the entropy of what is loosely bound.", "°C": [200, 300, 400], "rev-vdW-DF2_zero_point_change_on_adsorbing_eV": 0.05, "free_energy_of_adsorption_at_10_Pa_eV": {"rev-vdW-DF2": [-0.02, 0.23, 0.48], "r²SCAN+rVV10": [-0.41, -0.16, 0.09], "optB88-vdW": [0.02, 0.27, 0.52], "RPBE": [0.58, 0.83, 1.07]}, "log10_rate_constant_per_s": {"rev-vdW-DF2": [3.7, 5.9, 7.5], "r²SCAN+rVV10": [-0.4, 2.5, 4.5], "optB88-vdW": [4.1, 6.3, 7.7], "RPBE": [10.1, 11.2, 11.9], "range": [10.5, 8.7, 7.4], "range_without_RPBE": [4.5, 3.8, 3.2]}}, "in_rev-vdW-DF2": {"bonded": "P to 1 Ir", "bonds_to_the_slab_Å": {"P2–Ir(s)": [2.21]}, "own_bonds_Å": {"F1–P2": 1.58, "P2–F3": 1.58, "P2–F4": 1.58}, "bader_charge_e": 0.02, "bader_charges_e": {"F1": -0.81, "P2": 2.43, "F3": -0.8, "F4": -0.8}, "work_function_eV": {"clean": 4.95, "with_it": 5.04}, "d_band_centre_of_the_bonded_atoms_when_clean_eV": -2.13, "largest_move_of_a_slab_atom_Å": 0.35, "wavenumbers_cm-1": "43 44 56 192 199 202 343 356 491 804 805 825", "poses_and_their_eV_above_it_on_the_structures_mesh": [["P to 1 Ir", 0.0], ["P to 1 Ir", 0.02]], "structure_Å": "F1 0.00 0.00 2.35; P2 1.42 0.47 1.84; F3 2.27 -0.25 2.96; F4 1.42 1.91 2.49; Ir(s) 2.10 0.26 -0.25"}, "run_times": ["a search for a fragment's poses with the learned potential PET-MAD (100 atoms): 455 s on 16 vCPUs (AMD EPYC).", "relaxations with a learned potential, and not DFT (100 atoms): 16 s on one shared H100.", "rev-vdW-DF2 relaxation of a slab, 4 runs (96 to 100 atoms): 55 to 223 s each on 16 vCPUs (AMD EPYC, Intel Xeon).", "rev-vdW-DF2 single point on a slab, with a search for lower electronic states, 3 runs (96 to 100 atoms): 24 to 241 s each on 16 vCPUs (AMD EPYC).", "r²SCAN+rVV10 single point on a slab, with a search for lower electronic states, 2 runs (96 to 100 atoms): 126 to 239 s each on 16 vCPUs (AMD EPYC, Intel Xeon).", "optB88-vdW single point on a slab, with a search for lower electronic states, 2 runs (96 to 100 atoms): 24 to 36 s each on 16 vCPUs (AMD EPYC).", "RPBE single point on a slab, with a search for lower electronic states, 2 runs (96 to 100 atoms): 22 to 78 s each on 16 vCPUs (AMD EPYC, Intel Xeon).", "rev-vdW-DF2 force constants of an adsorbate by finite differences in the DFT code (100 atoms): 399 s on 16 vCPUs (AMD EPYC)."]}